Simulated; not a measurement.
{"formula": "Nb3Sn", "space_group": "Pm-3n", "property": "shifts of the vibrations at Γ with pressure", "method": {"name": "harmonic modes at Γ, from force constants by displacements in r²SCAN, in cells with 2% less and more volume, with the shape and atoms relaxed, in the same magnetic order", "program": "The DFT code, with our own scripts for the modes and their slopes", "known_error": "In our only test on a metal, Sb, the slope was nearly twice the measured one, while in 14 insulators without moments, half of 62 measured slopes, all under 10 cm⁻¹ per GPa, were met within 0.4."}, "notes": ["A Grüneisen parameter is −d ln ν/d ln V, and a slope is that times the frequency over the bulk modulus, both at zero pressure and 0 K.", "In our tests, two codes' Grüneisen parameters differed by up to 0.15 for lines above 170 cm⁻¹, and mostly by up to 0.4 for those from 90 to 150, and none under 90 was compared. For a line near 90 cm⁻¹ that pressure softens fast, they were −5.9 and −4.4.", "The k-points can move a metal's low modes far: in our tests a denser mesh raised one by half in one metal, and made a large imaginary one real in another.", "The values leave out spin–orbit coupling."], "caution": "Some of these results are doubtful; see the notes after them.", "structure": {"cell": {"a": 5.304}, "sites": [["Nb", "6c", 0.25, 0, 0.5], ["Sn", "2a", 0, 0, 0]], "relaxed_in": "r²SCAN", "starting_structure": "a measured one from the Crystallography Open Database"}, "values": {"highest_mode_slope_cm-1_per_GPa": 2.6, "highest_mode_gruneisen_parameter": 2.17, "least_gruneisen_parameter_of_modes_from_50_cm-1": -0.4, "modes": [{"frequency_cm-1": 77, "symmetry": "T1g", "allowed_in": "neither Raman nor infrared", "gruneisen_parameter": 1.9, "slope_cm-1_per_GPa": 0.9, "kinetic_energy_and_motion": "Nb 100%"}, {"frequency_cm-1": 92, "symmetry": "T2u", "allowed_in": "neither Raman nor infrared", "gruneisen_parameter": 2.3, "slope_cm-1_per_GPa": 1.3, "kinetic_energy_and_motion": "Sn 51%, Nb 49%"}, {"frequency_cm-1": 104, "symmetry": "T2g", "allowed_in": "Raman", "gruneisen_parameter": 2.6, "slope_cm-1_per_GPa": 1.6, "kinetic_energy_and_motion": "Nb 100%"}, {"frequency_cm-1": 136, "symmetry": "A2g", "allowed_in": "neither Raman nor infrared", "gruneisen_parameter": -0.4, "slope_cm-1_per_GPa": -0.3, "kinetic_energy_and_motion": "Nb 100%"}, {"frequency_cm-1": 141, "symmetry": "T1u", "allowed_in": "infrared", "gruneisen_parameter": 1.4, "slope_cm-1_per_GPa": 1.2, "kinetic_energy_and_motion": "Nb 82%, Sn 18%"}, {"frequency_cm-1": 165, "symmetry": "Eg", "allowed_in": "Raman", "gruneisen_parameter": 1.4, "slope_cm-1_per_GPa": 1.4, "kinetic_energy_and_motion": "Nb 100%"}, {"frequency_cm-1": 196, "symmetry": "T1u", "allowed_in": "infrared", "gruneisen_parameter": 1.77, "slope_cm-1_per_GPa": 2.0, "kinetic_energy_and_motion": "Sn 52%, Nb 48%"}, {"frequency_cm-1": 203, "symmetry": "T2u", "allowed_in": "neither Raman nor infrared", "gruneisen_parameter": 2.17, "slope_cm-1_per_GPa": 2.6, "kinetic_energy_and_motion": "Nb 51%, Sn 49%"}], "bulk_modulus_GPa": 170}, "measured": ["Measured: bulk modulus 165 GPa (A15, 35 K, adiabatic).", "Measured: bulk modulus 160 GPa (300 K)."], "ground_state": {"method": "r²SCAN", "program": "dft", "energy_above_hull_meV_per_atom": 0, "magnetic_order": "ferromagnetic", "kind_of_order_is_decided_in_this_method": false}, "notes_on_the_results": {"notes": ["In frozen waves, with the same functional and other k-points, the mode nearest to the one at 165 cm⁻¹ lies at 152, so that frequency is doubtful.", "If it's really a metal, free electrons largely hide the infrared lines.", "A separate calculation of its harmonic spectrum, by frozen waves, found no imaginary mode at its own wavevectors.", "The remaining notes are on the crystal's structure and ground state.", "The magnetic order is undecided, since the lowest states are too close to rank with confidence. DFT often gives a metal weak moments that the real one lacks, so this one's may not be real."]}, "run_times": {"this_property": ["r²SCAN relaxation in a fixed cell, 3 runs (8 atoms, 686 k-points, spin-polarised, 1 step): 15 s each on 16 vCPUs, summing to 45 s.", "r²SCAN finite-difference Γ-point phonons with their ground state, 3 runs (8 atoms, 686 k-points, spin-polarised): 60 s to 2.5 min each on 16 vCPUs (AMD EPYC), summing to 5.7 min.", "Together these used 1.7 vCPU-hours."]}}